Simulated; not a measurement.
{"material": "amorphous Ta₆₆Nb₁₈Zr₁₁La₅ oxide", "family": "optical oxide films and glasses", "design": {"base": "Ta", "second": "Zr", "second_percent": 11, "third": "La", "third_percent": 5, "fourth": "Nb", "fourth_percent": 18}, "nominal_atomic_percent": {"La": 1.47, "Nb": 5.3, "O": 70.54, "Ta": 19.44, "Zr": 3.24}, "method": "One cell of this glass, which learned potentials quenched from the melt and DFT then relaxed. One cell's values scatter about the glass's. Springs kept the hot anions from pairing. So fast a quench leaves more disorder than a real glass has, and the composition may really crystallise or unmix. VASP then calculated the cells in r²SCAN+rVV10 at one k-point, without spin. A cell counts as relaxed if no force is over 0.15 eV/Å. A learned potential proposes how the ions follow a strain or a field, and directions in which it slides are pinned. That can leave one cell's modulus a fifth too high. The moduli are Voigt's averages, an upper bound. Neighbours are counted within 1.32 times the cation's usual distance to its three nearest anions, and their means are over the cations. The mean bond length averages each kind of bond's median. The formation energy is from the elements' crystals and molecules, whose runs had their own cutoff and k-meshes, with no correction. The electrons' responses are plain r²SCAN's. The spectrum is of independent electrons on a finer mesh, with the empty bands raised by HSE06's shift. Tauc's line is fitted where α is 30,000 to 200,000 per cm, and no gap is given where it ends well below the cells' lowest transitions. The index is at 633 nm, from ε∞ in a finite field, with that spectrum's dispersion.", "check_against_measurements": {"summary": "Against measurements on dense films and bulk glasses of oxides and oxynitrides, this method's mean error, and its root-mean-square error in a change, were: density 1% low and 5% (45 cases); Young's modulus 18% low and 21% (29 cases); index 1% high and 3% (34 cases); dielectric constant κ 3% low and 37% (76 cases); Tauc gap 13% low and 23% (31 cases, and 1 with no value). Over amorphous materials of all sorts, they were 1% high and 2% for 50 bond lengths, and 1% high and 13% for 53 coordination numbers. No formation energy or thermal conductivity was compared.", "properties": {"density": {"bar": "met", "least_change_taken_as_resolved": "12%"}, "Young's modulus": {"bar": "missed, with an error in a change of 21% (23% among films), against a bar of 11% and 64% for predicting no change", "least_change_taken_as_resolved": "26%"}, "refractive index": {"bar": "missed, with an error in a change of 4.1% among films, against a bar of 3.5% and 19% for predicting no change", "least_change_taken_as_resolved": "7%"}, "dielectric constant κ": {"bar": "missed, with an error in a change of 37% (45% among films), against a bar of 15% and 90% for predicting no change", "least_change_taken_as_resolved": "57%"}, "Tauc gap": {"bar": "missed, with an error in a change of 23%, against a bar of 9% and 39% for predicting no change", "least_change_taken_as_resolved": "26%"}, "mean bond length": {"bar": "missed, with an error in a change of 2.7% among films, against a bar of 2% and 22% for predicting no change", "least_change_taken_as_resolved": "4%"}, "mean coordination number": {"bar": "missed, with an error in a change of 13% (15% among films), against a bar of 10% and 69% for predicting no change", "least_change_taken_as_resolved": "17%"}}}, "atoms_in_the_cell": {"La": 1, "Nb": 6, "O": 70, "Ta": 19, "Zr": 3}, "density_g_per_cm3": 6.576, "youngs_modulus_gpa": 106.924, "mean_coordination": 5.655, "mean_bond_length_angstrom": 2.005, "formation_energy_ev_per_atom": -3.068, "static_dielectric_constant": 22.387, "refractive_index": 2.13, "tauc_gap_ev": 4.314, "bulk_modulus_gpa": 75.153, "shear_modulus_gpa": 42.334, "electronic_dielectric_constant": 4.338, "hse06_gap_between_levels_at_gamma_ev": 4.318, "failures": [], "structure_from_the_learned_potential": {"cubic_cell_side_angstrom": 11.193, "positions_angstrom": {"La": [[6.466, 7.418, 1.656]], "Nb": [[6.292, 3.095, 11.077], [3.789, 2.213, 1.7], [7.896, 1.028, 9.094], [1.492, 0.379, 3.612], [2.777, 8.415, 1.84], [6.23, 3.325, 3.64]], "O": [[3.478, 5.382, 6.373], [0.211, 4.051, 3.058], [5.13, 0.793, 1.743], [4.239, 9.525, 1.436], [8.065, 7.485, 10.962], [9.356, 2.897, 1.525], [1.497, 6.879, 2.308], [1.002, 0.747, 8.362], [7.935, 6.982, 5.904], [2.379, 4.866, 3.823], [6.687, 2.197, 5.061], [10.447, 8.256, 5.741], [0.624, 10.864, 5.456], [1.969, 5.887, 11.049], [9.224, 5.098, 10.219], [6.742, 0.97, 10.781], [10.712, 10.008, 10.98], [10.861, 5.252, 1.138], [7.474, 3.077, 9.495], [8.061, 9.731, 5.997], [3.083, 10.715, 4.131], [9.266, 0.768, 4.973], [8.536, 10.517, 9.38], [9.557, 5.906, 3.993], [10.374, 3.16, 5.41], [2.46, 1.049, 1.95], [1.322, 6.042, 8.337], [6.613, 3.021, 1.776], [6.167, 0.627, 8.133], [11.189, 0.616, 2.352], [0.387, 5.587, 5.586], [10.273, 3.311, 8.443], [8.283, 3.565, 3.832], [6.886, 9.578, 0.947], [9.622, 1.494, 10.142], [4.955, 7.501, 5.723], [7.165, 5.799, 8.594], [5.643, 7.414, 10.488], [9.104, 11.065, 1.357], [9.98, 7.97, 1.541], [0.61, 1.94, 0.019], [8.547, 1.461, 7.384], [3.982, 4.733, 9.062], [5.377, 9.975, 6.044], [4.548, 2.493, 11.033], [2.031, 8.783, 6.348], [1.862, 3.401, 6.576], [1.987, 8.489, 0.176], [9.764, 5.859, 7.562], [4.825, 10.274, 9.916], [6.166, 8.698, 8.043], [6.672, 8.413, 3.785], [8.364, 5.653, 1.634], [2.943, 3.956, 1.352], [9.831, 9.697, 3.638], [8.824, 8.16, 8.623], [5.876, 4.882, 0.005], [3.374, 7.402, 9.343], [1.196, 9.609, 2.46], [4.047, 6.83, 1.421], [0.951, 9.051, 8.771], [1.732, 3.376, 9.167], [3.357, 7.839, 3.796], [4.432, 2.731, 3.415], [8.059, 3.914, 6.75], [10.442, 10.217, 7.486], [10.743, 7.494, 10.163], [5.691, 5.098, 3.953], [1.56, 2.044, 4.299], [3.269, 10.674, 7.49]], "Ta": [[1.605, 7.345, 9.791], [6.71, 8.373, 5.588], [1.305, 10.283, 7.261], [9.77, 10.193, 5.45], [2.532, 4.697, 7.909], [5.573, 10.684, 0.466], [9.495, 4.556, 2.679], [10.114, 1.379, 0.852], [1.514, 5.123, 1.916], [7.087, 7.49, 9.248], [8.776, 4.524, 8.416], [8.583, 2.426, 5.652], [9.874, 6.546, 5.782], [5.093, 10.352, 8.024], [0.347, 2.197, 9.338], [9.645, 6.487, 0.207], [0.917, 3.858, 5.032], [10.129, 9.341, 9.275], [10.493, 9.718, 1.825]], "Zr": [[4.161, 5.987, 10.687], [3.958, 5.992, 4.616], [3.636, 9.186, 5.288]]}}, "structure_relaxed_by_dft": {"cubic_cell_side_angstrom": 11.176, "positions_angstrom": {"La": [[6.45, 7.374, 1.65]], "Nb": [[6.28, 3.083, 11.05], [3.813, 2.209, 1.704], [7.888, 1.034, 9.054], [1.493, 0.383, 3.59], [2.769, 8.422, 1.861], [6.185, 3.312, 3.647]], "O": [[3.465, 5.386, 6.342], [0.222, 4.049, 3.037], [5.141, 0.78, 1.768], [4.232, 9.509, 1.405], [8.043, 7.47, 10.928], [9.307, 2.902, 1.5], [1.482, 6.88, 2.318], [1.023, 0.736, 8.363], [7.932, 6.969, 5.905], [2.387, 4.849, 3.801], [6.663, 2.194, 5.07], [10.439, 8.256, 5.762], [0.623, 10.845, 5.442], [1.951, 5.873, 11.041], [9.199, 5.088, 10.209], [6.756, 0.977, 10.778], [10.674, 10.003, 10.978], [10.849, 5.248, 1.134], [7.463, 3.074, 9.464], [8.047, 9.713, 6.008], [3.084, 10.699, 4.1], [9.253, 0.773, 4.962], [8.509, 10.486, 9.349], [9.551, 5.869, 4.01], [10.368, 3.171, 5.364], [2.464, 1.052, 1.926], [1.323, 6.029, 8.334], [6.545, 3.018, 1.781], [6.153, 0.661, 8.117], [11.174, 0.609, 2.332], [0.421, 5.596, 5.58], [10.277, 3.305, 8.441], [8.252, 3.542, 3.817], [6.898, 9.54, 0.931], [9.604, 1.48, 10.115], [4.935, 7.505, 5.721], [7.149, 5.776, 8.563], [5.613, 7.375, 10.472], [9.06, 11.046, 1.402], [9.974, 7.951, 1.546], [0.596, 1.944, 0.043], [8.56, 1.478, 7.371], [4.0, 4.723, 9.04], [5.394, 9.985, 6.026], [4.547, 2.452, 10.998], [2.03, 8.757, 6.351], [1.859, 3.376, 6.574], [1.966, 8.463, 0.197], [9.773, 5.848, 7.571], [4.843, 10.276, 9.9], [6.149, 8.69, 8.018], [6.652, 8.388, 3.776], [8.358, 5.648, 1.64], [2.989, 3.961, 1.329], [9.81, 9.676, 3.645], [8.797, 8.133, 8.59], [5.862, 4.873, 0.033], [3.371, 7.402, 9.337], [1.194, 9.608, 2.469], [4.021, 6.797, 1.454], [0.94, 9.041, 8.771], [1.749, 3.386, 9.17], [3.338, 7.861, 3.801], [4.394, 2.715, 3.454], [8.059, 3.926, 6.717], [10.424, 10.21, 7.476], [10.714, 7.485, 10.146], [5.683, 5.108, 3.918], [1.562, 2.045, 4.279], [3.271, 10.658, 7.443]], "Ta": [[1.595, 7.349, 9.777], [6.705, 8.359, 5.585], [1.296, 10.265, 7.249], [9.758, 10.183, 5.454], [2.538, 4.689, 7.886], [5.594, 10.67, 0.467], [9.49, 4.532, 2.684], [10.066, 1.37, 0.84], [1.533, 5.129, 1.889], [7.06, 7.463, 9.225], [8.768, 4.501, 8.412], [8.57, 2.447, 5.609], [9.876, 6.535, 5.794], [5.093, 10.353, 8.007], [0.371, 2.193, 9.34], [9.622, 6.478, 0.224], [0.944, 3.866, 5.009], [10.094, 9.319, 9.259], [10.468, 9.711, 1.834]], "Zr": [[4.136, 5.947, 10.685], [3.949, 6.009, 4.582], [3.641, 9.208, 5.304]]}}, "run_times": ["melt and quench on the learned potential PET-MAD-S 1.6 (with VASP's single points, to correct its pressure), 6 runs (98 to 102 atoms): 4,207 to 4,704 s each on 4 vCPUs (Intel Xeon).", "r²SCAN+rVV10 relaxation in VASP, 6 runs (98 to 102 atoms): 489 to 4,031 s each on 16 vCPUs (AMD EPYC, Intel Xeon).", "r²SCAN response to a field in VASP, 4 runs (98 to 102 atoms): 2,615 to 5,898 s each on 16 vCPUs (AMD EPYC, Intel Xeon).", "r²SCAN response to a field in VASP (again, by damped steps, as the Born charges had missed their sum rule) (98 atoms): 4,809 s on 16 vCPUs (AMD EPYC).", "r²SCAN+rVV10 force constants in VASP, 4 runs (98 to 102 atoms): 581 to 714 s each on 16 vCPUs (AMD EPYC, Intel Xeon).", "r²SCAN+rVV10 elastic constants in VASP, 6 runs (98 to 102 atoms): 1,076 to 1,743 s each on 16 vCPUs (AMD EPYC).", "HSE06 levels in VASP, 4 runs (98 to 102 atoms): 313 to 521 s each on 16 vCPUs (AMD EPYC, Intel Xeon).", "r²SCAN optical spectrum in VASP, 4 runs (98 to 102 atoms): 693 to 1,307 s each on 16 vCPUs (AMD EPYC)."]}